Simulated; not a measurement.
{"formula": "Tb(HCO2)3", "space_group": "R3m", "property": "dielectric response", "method": {"name": "r²SCAN perturbation theory, at 0 K", "program": "our DFT code", "known_error": "In our tests against measurements, in r²SCAN, electronic permittivities of main-group and closed-shell compounds were typically 4% too high (65 crystals), and static ones under 20 were 4% off (85, mostly measured at room temperature); in oxides with 4f in the core, three electronic ones were within 7% and four static ones under 30 were 1 to 22% off, but no tested crystal was molecular or hydrogen-bonded."}, "notes": ["Harmonic stretches of bonds to H lie several per cent above the real ones.", "Any group that turns in the real crystal, and would add to the static permittivity, is held here in one orientation.", "The indices and the reflectance, at normal incidence, hold well below the gap and above the vibrations, and the polarisability is by Clausius and Mossotti's relation. A single permittivity is a mean over directions, and the single index and the reflectance follow from the mean electronic permittivity. The principal indices are listed lowest first, and the birefringence is their spread.", "Tensors have x along a and y in the plane of a and b, and a Born tensor is that of the atom at its site's listed position, with a row for each direction of the field. An element's sites are numbered in the structure's order.", "The listed frequencies are harmonic, at Γ and transverse, with each degenerate set given once. Stability away from Γ wasn't calculated.", "The static permittivity is for a cell that keeps its shape, so it leaves out any part from a piezoelectric strain.", "The remaining notes are on the crystal's structure and ground state.", "Tb is calculated as trivalent, with its 4f electrons held in the core, so their moment and levels are left out. Its PAW file is pslibrary's, regenerated with an added f projector that was set by agreement with VASP.", "Tb's filled 4f level can really lie above the anions' bands, and narrow the gap greatly.", "The gap in r²SCAN is usually too narrow, unless a real 4f level lies inside it."], "structure": {"cell": {"a": 10.377, "c": 3.968}, "sites": [["Tb", "3a", 0, 0, 0], ["H", "9b", 0.1614, 0.8386, 0.4752], ["C", "9b", 0.1797, 0.8203, 0.212], ["O", "9b", 0.1317, 0.8683, 0.9836], ["O", "9b", 0.2493, 0.7507, 0.1608]], "relaxed_in": "r²SCAN", "starting_structure": "a calculated one from the Materials Project"}, "values": {"static_permittivity": 7.1, "electronic_permittivity": 2.97, "ionic_permittivity": 4.13, "refractive_index": 1.72, "principal_refractive_indices": [1.713, 1.727, 1.727], "birefringence": 0.014, "reflectance_below_the_gap": 0.07, "electronic_polarisability_Å3_per_formula_unit": 11.7, "static_permittivity_tensor": [[7.51, 0, 0], [0, 7.51, 0], [0, 0, 6.28]], "electronic_permittivity_tensor": [[2.98, 0, 0], [0, 2.98, 0], [0, 0, 2.93]], "born_charges_e": [{"site": "Tb", "mean": 4.11, "tensor": [[4.24, 0, 0], [0, 4.24, 0], [0, 0, 3.85]]}, {"site": "H", "mean": 0.14, "tensor": [[0.07, 0.06, -0.03], [0.06, 0.14, 0.02], [-0.04, 0.03, 0.22]]}, {"site": "C", "mean": 1.55, "tensor": [[2.44, -1.21, 0.72], [-1.21, 1.05, -0.42], [0.51, -0.3, 1.17]]}, {"site": "O1", "mean": -1.5, "tensor": [[-1.96, 0.77, -0.93], [0.77, -1.07, 0.53], [-0.37, 0.22, -1.47]]}, {"site": "O2", "mean": -1.57, "tensor": [[-2.24, 0.85, 0.22], [0.85, -1.26, -0.13], [-0.2, 0.12, -1.21]]}], "infrared_active_frequencies_cm-1": [146, 158, 178, 208, 232, 266, 275, 312, 324, 785, 787, 1111, 1381, 1387, 1436, 1460, 1598, 1600, 3063, 3065], "permittivity_that_each_adds": [0.41, 0.97, 0.09, 0.29, 1.94, 0.01, 0.02, 0.02, 0.01, 0.0, 0.05, 0.0, 0.01, 0.03, 0.01, 0.05, 0.02, 0.21, 0.0, 0.0], "other_optical_frequencies_cm-1": [142, 243, 291, 1099], "highest_polar_longitudinal_frequency_cm-1": 3065}, "ground_state": {"method": "r²SCAN", "program": "our DFT code", "energy_above_hull_meV_per_atom": 128, "magnetic_order_without_4f_moments": "none"}, "notes_on_the_results": {"notes": ["Of the 4.13 that the ions add to the mean permittivity, 1.94 comes from the vibration at 232 cm⁻¹ (kinetic energy 53% O, 19% C and 19% Tb), 0.97 from that at 158 cm⁻¹ (45% Tb, 37% O and 16% C) and 0.41 from that at 146 cm⁻¹ (54% O, 25% C and 18% Tb). The polar vibrations' mean frequency, weighted by what each adds and taken over inverse squares, is 199 cm⁻¹.", "The lowest optical vibration's kinetic energy is 93% O, and the highest one's 92% H."]}, "run_times": {"this_property": ["Our DFT code, r²SCAN DFPT Γ-point phonons, permittivity and Born charges with their ground state (13 atoms, 112 k-points): 75 s on 16 vCPUs (AMD EPYC)."]}}